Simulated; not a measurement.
{"formula": "Li8N2Se", "space_group": "I4_1md", "property": "dielectric response", "method": {"name": "r²SCAN perturbation theory, at 0 K", "program": "dft", "known_error": "In our tests against measurements, in r²SCAN, electronic permittivities of main-group and closed-shell compounds were typically 4% too high (65 crystals), and static ones under 20 were 4% off (85, mostly measured at room temperature)."}, "notes": ["The indices and the reflectance, at normal incidence, hold well below the gap and above the vibrations, and the polarisability is by Clausius and Mossotti's relation. A single permittivity is a mean over directions, and the single index and the reflectance follow from the mean electronic permittivity. The principal indices are listed lowest first, and the birefringence is their spread.", "Tensors have x along a and y in the plane of a and b, and a Born tensor is that of the atom at its site's listed position, with a row for each direction of the field. An element's sites are numbered in the structure's order.", "The listed frequencies are harmonic, at Γ and transverse, with each degenerate set given once. Stability away from Γ wasn't calculated.", "The static permittivity is for a cell that keeps its shape, so it leaves out any part from a piezoelectric strain.", "The remaining notes are on the crystal's structure and ground state.", "The gap in r²SCAN is typically 20 to 30% too narrow, by our tests."], "structure": {"cell": {"a": 7.02, "c": 9.897}, "sites": [["Li", "4a", 0, 0, 0], ["Li", "4a", 0, 0, 0.4229], ["Li", "8b", 0, 0.1533, 0.1935], ["Li", "16c", 0.1881, 0.2353, 0.5584], ["N", "8b", 0, 0.2685, 0.3841], ["Se", "4a", 0, 0, 0.7349]], "relaxed_in": "r²SCAN", "starting_structure": "a calculated one from the Materials Project"}, "values": {"static_permittivity": 18.6, "electronic_permittivity": 4.97, "ionic_permittivity": 13.6, "refractive_index": 2.23, "principal_refractive_indices": [2.228, 2.228, 2.234], "birefringence": 0.007, "reflectance_below_the_gap": 0.145, "electronic_polarisability_Å3_per_formula_unit": 16.6, "static_permittivity_tensor": [[18.6, 0, 0], [0, 18.6, 0], [0, 0, 18.5]], "electronic_permittivity_tensor": [[4.96, 0, 0], [0, 4.96, 0], [0, 0, 4.99]], "born_charges_e": [{"site": "Li1", "mean": 1.0, "tensor": [[0.88, 0, 0], [0, 1.01, 0], [0, 0, 1.09]]}, {"site": "Li2", "mean": 1.08, "tensor": [[1.15, 0, 0], [0, 0.74, 0], [0, 0, 1.35]]}, {"site": "Li3", "mean": 0.83, "tensor": [[0.77, 0, 0], [0, 0.88, -0.11], [0, -0.07, 0.83]]}, {"site": "Li4", "mean": 0.95, "tensor": [[0.98, -0.09, -0.08], [-0.02, 0.97, -0.02], [-0.04, -0.07, 0.89]]}, {"site": "N", "mean": -2.58, "tensor": [[-2.66, 0, 0], [0, -2.44, -0.04], [0, -0.04, -2.64]]}, {"site": "Se", "mean": -2.37, "tensor": [[-2.28, 0, 0], [0, -2.45, 0], [0, 0, -2.37]]}], "infrared_active_frequencies_cm-1": [86, 105, 113, 121, 191, 222, 249, 270, 307, 309, 350, 356, 380, 394, 403, 416, 420, 455, 463, 510, 550, 563, 596, 639, 657, 698], "permittivity_that_each_adds": [2.19, 2.55, 1.63, 2.69, 0.2, 0.11, 0.34, 0.11, 0.01, 0.04, 0.14, 0.59, 0.58, 0.0, 0.49, 0.03, 0.33, 1.32, 0.0, 0.04, 0.05, 0.03, 0.0, 0.05, 0.0, 0.07], "other_optical_frequencies_cm-1": [120, 184, 189, 211, 255, 259, 300, 324, 372, 388, 430, 443, 465, 473, 509, 552, 564, 584, 592, 670], "highest_polar_longitudinal_frequency_cm-1": 713}, "ground_state": {"method": "r²SCAN", "program": "dft", "energy_above_hull_meV_per_atom": 0, "magnetic_order": "none"}, "notes_on_the_results": {"notes": ["Of the 13.6 that the ions add to the mean permittivity, 2.69 comes from the vibration at 121 cm⁻¹ (kinetic energy 46% Se and 45% Li), 2.55 from that at 105 cm⁻¹ (56% Li and 41% Se) and 2.19 from that at 86 cm⁻¹ (72% Se and 23% Li). The polar vibrations' mean frequency, weighted by what each adds and taken over inverse squares, is 124 cm⁻¹.", "The lowest optical vibration's kinetic energy is 72% Se and 23% Li, and the highest one's 86% Li and 14% N."]}, "run_times": {"this_property": ["r²SCAN DFPT Γ-point phonons, permittivity and Born charges with their ground state (22 atoms, 75 k-points, further k-points of its own for the field's response): 41 s on 16 vCPUs (AMD EPYC)."]}}